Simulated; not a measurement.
{"formula": "La2Ni4PdSb3", "space_group": "P-4m2", "property": "electric field gradients and quadrupole couplings", "method": {"name": "r²SCAN", "program": "our DFT code", "known_error": "In our tests on 74 crystals, 83 quadrupole couplings of various elements lay typically 10% from the measured ones, and within 25% four times in five, though small ones can be far off."}, "notes": ["The gradients are for atoms at rest. Vzz is the tensor's principal value of largest size. A coupling is the size of eQVzz/h, for the isotope's tabulated quadrupole moment Q (Stone, IAEA, INDC(NDS)-0833, 2021). A site's number counts its element's sites in the structure's order.", "Spin–orbit coupling is left out, which can move the gradients at and beside Sb. In our tests it moved some heavy elements' by next to nothing, and Bi's in Bi₂Se₃ by over half.", "The gradient at Pd is what is left of large parts that cancel. In our repeats of gradients over 0.3 × 10²¹ V/m² that passed our other checks, our DFT code's and VASP's sizes differed by over a quarter at 3 of 36 sites of Pd and 12 of 55 of Pt."], "caution": "Some of these results are doubtful; see the notes after them.", "structure": {"cell": {"a": 4.371, "c": 10.164}, "sites": [["La", "2g", 0, 0.5, 0.2505], ["Ni", "1a", 0, 0, 0], ["Ni", "1b", 0.5, 0.5, 0], ["Ni", "2g", 0, 0.5, 0.6269], ["Pd", "1c", 0.5, 0.5, 0.5], ["Sb", "1d", 0, 0, 0.5], ["Sb", "2g", 0, 0.5, 0.8723]], "relaxed_in": "r²SCAN", "starting_structure": "a calculated one from the Alexandria database"}, "values": {"sites": {"La": {"Vzz_1e21_V_per_m2": -0.46, "asymmetry": 0.52, "isotope": "139La", "quadrupole_coupling_size_MHz": 2.27, "highest_NQR_line_MHz": 0.472}, "Ni1": {"Vzz_1e21_V_per_m2": 0.24, "asymmetry": 0.0, "isotope": "61Ni", "quadrupole_coupling_size_MHz": 0.934, "highest_NQR_line_MHz": 0.467}, "Ni2": {"Vzz_1e21_V_per_m2": 0.84, "asymmetry": 0.0, "isotope": "61Ni", "quadrupole_coupling_size_MHz": 3.29, "highest_NQR_line_MHz": 1.64}, "Ni3": {"Vzz_1e21_V_per_m2": 1.79, "asymmetry": 0.06, "isotope": "61Ni", "quadrupole_coupling_size_MHz": 7.0, "highest_NQR_line_MHz": 3.5}, "Pd": {"Vzz_1e21_V_per_m2": 5.42, "asymmetry": 0.0, "isotope": "105Pd", "quadrupole_coupling_size_MHz": 86.6, "highest_NQR_line_MHz": 26.0}, "Sb1": {"Vzz_1e21_V_per_m2": -7.75, "asymmetry": 0.0, "Vzz_axis": "along c", "isotope": "121Sb", "quadrupole_coupling_size_MHz": 102, "highest_NQR_line_MHz": 30.5}, "Sb2": {"Vzz_1e21_V_per_m2": 1.06, "asymmetry": 0.13, "Vzz_axis": "along c (towards a neighbouring Ni)", "isotope": "121Sb", "quadrupole_coupling_size_MHz": 13.9, "highest_NQR_line_MHz": 4.16}}}, "ground_state": {"method": "r²SCAN", "program": "our DFT code", "energy_above_hull_meV_per_atom": 45, "magnetic_order": "none"}, "notes_on_the_results": {"notes": ["By Löwdin's projections, Sb1's p orbital along the axis of Vzz holds 1.25 electrons, and the two across it 1.23 each on average; Sb2's p orbital along the axis of Vzz holds 1.25 electrons, and the two across it 1.26 each on average. These counts move charge from anions to cations, so they compare only between sites with like neighbours, and to about 0.03 electron. In our tests an imbalance of under 0.2 electron followed the gradient poorly.", "The gradient at Ni1, Ni2 and Ni3 is less sure than the known error says. In our repeats of gradients over 0.3 × 10²¹ V/m² that passed our other checks, our DFT code's and VASP's sizes differed by over a quarter at 17 of 48 sites of Ni and 12 of 44 of Ir, against 4% of all others.", "At La, Ni1, Ni2, Ni3 and Pd, a coarser mesh of k-points may change the gradient by up to a quarter, or by 0.04 × 10²¹ V/m² where it is small."]}, "run_times": {"this_property": ["Our DFT code, r²SCAN single point with electric field gradients (10 atoms, 2,028 k-points): 47 s on 16 vCPUs (AMD EPYC).", "Our DFT code, r²SCAN single point with electric field gradients (10 atoms, 968 k-points): 90 s on 4 vCPUs (AMD EPYC).", "Our DFT code, r²SCAN single point (10 atoms, 432 k-points): 65 s on 4 vCPUs (AMD EPYC).", "Together these used 23 vCPU-minutes."]}}